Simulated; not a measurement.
{"formula": "RhAuZn2", "space_group": "I4/mmm", "property": "optical response and colour of a metal", "method": {"name": "r²SCAN", "program": "dft", "known_error": "In our tests on 21 metals, its reflectance near 633 nm missed the measured one by 4 percentage points in the median, but by 19 to 28 in copper, TiN and AuAl₂, and in an earlier test by 38 in VN."}, "notes": ["The spectrum is that of independent particles, without local fields or spin–orbit coupling. The free electrons' damping isn't calculated, but taken as 0.1 eV. The transitions between bands are smeared by 0.1 eV, and their lifetimes, which would smooth peaks and dips, are left out.", "A reflectance is a flat surface's at normal incidence, and the colour is that of its mirror reflection in daylight. They and ε are means over polarisations. The film is free-standing and has that mean ε, and the sunlight is AM1.5G. The sphere is far smaller than the wavelength, and a value for a range is a mean over photon energy.", "r²SCAN puts the filled d bands of Au too high, so any transitions from them begin too low, in a true metal by some tenths of an eV.", "The lowest plasmon is taken as the first energy at which ε₁ rises through zero with an ε₂ under 2, or under 5 if that zero is sharp."], "values": {"unscreened_plasma_energy_of_free_electrons_eV": 6.71, "least_unscreened_plasma_energy_over_polarisations_eV": 5.77, "polarisation_of_plasmon_and_onset": "along c", "lowest_plasmon_eV": null, "interband_onset_eV": null, "reflectance_percent": {"450 nm": 44, "550 nm": 51, "633 nm": 58, "650 nm": 59}, "permittivity_at_633_nm": {"ε1": -5.1, "ε2": 14}, "interband_ε2": {"0.5 eV": 20, "0.75 eV": 17, "1 eV": 15, "1.25 eV": 15, "1.5 eV": 15, "2 eV": 13, "3 eV": 8.9, "5 eV": 7.5}, "plasmonic_quality_−ε1/ε2_at_633_nm": 0.37, "colour_CIELAB": {"L*": 77, "a*": 3, "b*": 8, "C*": 9}, "sunlight_absorbed_by_an_opaque_piece_percent": 38, "daylight_through_a_10_nm_film_percent": 35, "width_of_hyperbolic_range_eV": 0.0, "absorption_of_a_small_sphere_in_water_um2_per_um3": {"400 to 700 nm": 22, "700 to 1350 nm": 6.0}, "mean_interband_ε2_from_800_to_2500_nm": 16}, "structure": {"cell": {"a": 4.077, "c": 6.872}, "sites": [["Rh", "2a", 0, 0, 0], ["Au", "2b", 0, 0, 0.5], ["Zn", "4d", 0, 0.5, 0.25]], "relaxed_in": "r²SCAN", "starting_structure": "a calculated one from the Open Quantum Materials Database"}, "ground_state": {"method": "r²SCAN", "program": "dft", "energy_above_hull_meV_per_atom": 33, "magnetic_order": "none"}, "notes_on_the_results": {"notes": ["The free electrons' plasma energy is 6.71 eV (5.8 across c and 8.3 along c). The plasmon is given for light polarised along c, where the crystal conducts best. That polarisation's ε₁ first rises through zero at 5.20 eV, but with an ε₂ of 6.1 that is too damped to count as a plasmon. That polarisation has no plasmon up to 24 eV.", "Up to 8 eV, the mean ε₂ of the transitions between bands has local peaks of 12 at 3.9 eV and 7.9 at 6.2 eV. For light polarised along c, the ε₂ of the transitions between bands is already over 1 at 0.3 eV, the lowest energy that is looked at, so no onset is given.", "At 633 nm, by axis, ε is −3.0 + 15i across c and −9.3 + 10i along c. Depending on the polarisation, it reflects 54% across c and 66% along c, a contrast of 13 points by the unrounded values.", "The absorption of a small sphere of it in water has no strong, clear peak between 0.5 and 5 eV, but rises to 65 μm² per μm³ by 5 eV. The sphere's plasmon needs ε₁ near −3.5 and a small ε₂.", "From 2.59 eV to 4.09 eV, ε₁ is negative for one polarisation and positive for another, and that is the widest of several such stretches. But to count as hyperbolic it has to be larger in size than ε₂ in both, and no such range is 0.05 eV wide. Within that stretch it comes nearest at 3.07 eV, where ε is 1.9 + 8.8i across c and −2.0 + 9.1i along c.", "The remaining notes are on the crystal's structure and ground state.", "The crystal lies 33 meV per atom above another structure of this formula, one from OQMD in space group P4/mmm."]}, "run_times": {"this_property": ["r²SCAN single point with independent-particle optics (4 atoms, 1,024 k-points, 56 bands, k·p interpolation between the k-points): 54 s on 4 vCPUs (Intel Xeon)."]}}